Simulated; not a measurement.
{"formula": "MgCdSe2", "space_group": "P-4m2", "property": "surface energy and band edges", "of": {"face": "(1 0 0)", "terminations": ["MgSe, with CdSe at 2.13 Å beneath it as cut", "CdSe, with MgSe at 2.13 Å beneath it as cut"]}, "method": {"name": "r²SCAN+rVV10 on a slab, with HSE06 for the band edges that are marked so", "program": "dft", "known_error": "In our tests on ten faces, ionisation energies were on average 0.4 eV off in HSE06 and 0.8 in r²SCAN, and up to 1.1 and 1.7 too low (MgO), and seven faces' affinities 0.3 and 0.4 eV off on average, and up to 0.9 and 1.2; the surface energy is untested."}, "notes": ["The band edges are the crystal's own, and leave out the face's states in the gap, which either side may hold.", "The cut breaks 3.9 Cd–Se (2.64 Å) and 3.9 Mg–Se (2.57 Å) bonds per nm², for the two new faces together.", "The slab's two sides differ, so its energy and stress are their means, and any pair of numbers is in the order of the terminations.", "The slab is bare and stoichiometric. A learned potential (PET-OMat) chose its cut and starting positions, from which r²SCAN+rVV10 relaxed it, with its middle held. A reconstruction may have been missed.", "The remaining notes are on the crystal's structure and ground state.", "The gap in r²SCAN+rVV10 is typically 20 to 30% too narrow, by our tests."], "structure": {"cell": {"a": 4.263, "c": 5.982}, "sites": [["Mg", "1a", 0, 0, 0], ["Cd", "1c", 0.5, 0.5, 0.5], ["Se", "2g", 0, 0.5, 0.2389]], "relaxed_in": "r²SCAN+rVV10", "starting_structure": "a calculated one, made by putting other elements into a structure from the Materials Project or the Crystallography Open Database and relaxing it with the learned potential PET-OMat", "slab": {"atoms": 24, "thickness_A": 25.6, "surface_cell": {"a": 4.26, "b": 5.98, "gamma": 90.0}}}, "values": {"mean_surface_energy_J_per_m2": 0.56, "ionisation_energy_eV": [6.12, 6.43], "electron_affinity_eV": [4.08, 4.39], "ionisation_energy_hse06_eV": [6.42, 6.71], "electron_affinity_hse06_eV": [3.93, 4.21], "filled_surface_states_above_valence_top_eV": 0.13, "mean_tensile_surface_stress_averaged_over_directions_N_per_m": 0.2, "outer_atoms_move_out_from_slab_middle_A": [{"Mg": -0.43, "Se": 0.2}, {"Cd": -0.51, "Se": 0.15}]}, "ground_state": {"method": "r²SCAN+rVV10", "program": "dft", "energy_above_hull_meV_per_atom": 14, "magnetic_order": "none"}, "run_times": {"this_property": ["The learned potential PET-OMat, first guess at the structure, which DFT may not use (4 atoms): 9 s on 4 vCPUs (AMD EPYC).", "The learned potential PET-OMat, screening and relaxations of candidate slabs, 3 runs (at most 128 atoms): from 37 s (1 face) to 2.5 min (12 faces) on 16 vCPUs, summing to 3.7 min.", "r²SCAN+rVV10 single point, 5 runs (cell with vacuum): from 22 s (32 atoms, 16 k-points) to 28 s (40 atoms, 12 k-points) on 16 vCPUs (AMD EPYC), summing to 2.0 min.", "r²SCAN+rVV10 single point, 8 runs: from 7 s (4 atoms, 144 k-points) to 36 s (24 atoms, 16 k-points, cell with vacuum) on 4 vCPUs (AMD EPYC), summing to 2.6 min.", "r²SCAN+rVV10 relaxation in a fixed cell, 6 runs (cell with vacuum): from 16 s (16 atoms, 12 k-points, 4 steps) to 31 s (28 atoms, 6 k-points, 4 steps) on 16 vCPUs (AMD EPYC), summing to 2.4 min.", "r²SCAN+rVV10 single point with band energies, 3 runs (cell with vacuum): from 29 s (32 atoms, 16 k-points, bands at 10 k-points) to 69 s (40 atoms, 12 k-points, bands at 16 k-points) on 16 vCPUs (AMD EPYC), summing to 2.4 min.", "r²SCAN+rVV10 single point with band energies, 2 runs (4 atoms, bands at 1 k-point): 5 s (64 k-points) and 6 s (108 k-points) on 4 vCPUs (AMD EPYC).", "HSE06 single point (4 atoms, 108 k-points): 9 s on 16 vCPUs (AMD EPYC).", "HSE06 single point, 3 runs (cell with vacuum): from 2.3 min (16 atoms, 9 k-points) to 9.8 min (28 atoms, 4 k-points) on 16 vCPUs (AMD EPYC), summing to 18 min.", "Together these used 7.8 vCPU-hours.", "These runs were for 3 cuts of its faces together."]}}